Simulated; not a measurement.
{"formula": "Y3Ga5O12", "space_group": "Ia-3d", "property": "electric field gradients and quadrupole couplings", "method": {"name": "r²SCAN", "program": "dft", "known_error": "In our tests on 74 crystals, 83 quadrupole couplings of various elements lay typically 10% from the measured ones, and within 25% four times in five, though small ones can be far off."}, "notes": ["The gradients are for atoms at rest. Vzz is the tensor's principal value of largest size. A coupling is the size of eQVzz/h, for the isotope's tabulated quadrupole moment Q (Stone, IAEA, INDC(NDS)-0833, 2021). A site's number counts its element's sites in the structure's order.", "The remaining notes are on the crystal's structure and ground state.", "The gap in r²SCAN is typically 20 to 30% too narrow, by our tests."], "caution": "Some of these results are doubtful; see the notes after them.", "values": {"sites": {"Y": {"Vzz_1e21_V_per_m2": -4.21, "asymmetry": 0.94}, "Ga1": {"Vzz_1e21_V_per_m2": -1.19, "asymmetry": 0.0, "Vzz_axis": "along ⟨111⟩", "isotope": "69Ga", "quadrupole_coupling_size_MHz": 4.9, "highest_NQR_line_MHz": 2.45}, "Ga2": {"Vzz_1e21_V_per_m2": -4.28, "asymmetry": 0.0, "Vzz_axis": "along ⟨100⟩", "isotope": "69Ga", "quadrupole_coupling_size_MHz": 17.7, "highest_NQR_line_MHz": 8.85}, "O": {"Vzz_1e21_V_per_m2": 5.89, "asymmetry": 0.64, "isotope": "17O", "quadrupole_coupling_size_MHz": 3.64, "highest_NQR_line_MHz": 1.02}}}, "structure": {"cell": {"a": 12.282}, "sites": [["Y", "24c", 0.125, 0, 0.25], ["Ga", "16a", 0, 0, 0], ["Ga", "24d", 0.375, 0, 0.25], ["O", "96h", 0.0276, 0.0552, 0.6499]], "relaxed_in": "r²SCAN", "starting_structure": "a measured one from the Crystallography Open Database"}, "ground_state": {"method": "r²SCAN", "program": "dft", "energy_above_hull_meV_per_atom": 0, "magnetic_order": "none"}, "notes_on_the_results": {"notes": ["By Löwdin's projections, Ga1's p orbital along the axis of Vzz holds 0.45 electrons, and the two across it 0.43 each on average; Ga2's p orbital along the axis of Vzz holds 0.47 electrons, and the two across it 0.42 each on average. These counts move charge from anions to cations, so they compare only between sites with like neighbours, and to about 0.03 electron. In our tests an imbalance of under 0.2 electron followed the gradient poorly.", "Where the asymmetry is near 1, Vzz's sign and axis say little."]}, "run_times": {"this_property": ["r²SCAN single point with electric field gradients (80 atoms, 4×4×4 k-mesh): 20 s on 16 vCPUs (AMD EPYC).", "r²SCAN single point (80 atoms, 4×4×4 k-mesh): 35 s on 16 vCPUs (AMD EPYC).", "Together these used 15 vCPU-minutes."]}}